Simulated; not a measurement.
{"formula": "Ag2Cu2F7", "space_group": "C2/m", "property": "magnetic ground state among collinear orders", "method": {"name": "r²SCAN+U (U = 3 eV on Cu)", "program": "dft", "known_error": "It can choose the wrong order, or give one to a crystal that really has none, and on three antiferromagnets of divalent Cu in our tests, r²SCAN with a U made the strongest coupling 1.3 to 1.9 times the measured one. Its competing phases and elements may have used any of our builds. Put on one zero, their energies agreed within 0.13 meV per atom in nine of ten, but about one magnetic run in fifty ended in another state."}, "notes": ["The moments are spins alone, and a site's is that within a sphere whose radius is about 0.4 of its atom's shortest bond.", "A label such as Ag3 counts that element's sites, in the structure's order.", "With a U, an order of the d orbitals can distort a crystal far more than it really does."], "caution": "Some of these results are doubtful; see the notes after them.", "structure": {"cell": {"a": 12.48, "b": 7.793, "c": 7.007, "beta": 124.03}, "sites": [["Ag", "2a", 0, 0, 0], ["Ag", "2c", 0, 0, 0.5], ["Ag", "4e", 0.25, 0.25, 0], ["Cu", "2b", 0, 0.5, 0], ["Cu", "2d", 0, 0.5, 0.5], ["Cu", "4f", 0.25, 0.25, 0.5], ["F", "4i", 0.1289, 0, 0.3658], ["F", "4i", 0.1481, 0, 0.9218], ["F", "4i", 0.4324, 0, 0.183], ["F", "8j", 0.1302, 0.3023, 0.5803], ["F", "8j", 0.1333, 0.3082, 0.1816]], "relaxed_in": "r²SCAN+U (U = 3 eV on Cu)", "starting_structure": "a calculated one from the Alexandria database"}, "values": {"magnetic_order": "ferrimagnetic", "kind_of_order_is_decided_in_this_method": false, "net_moment_μB_per_formula_unit": 2.0, "magnetisation_T": 0.17, "site_moments_μB": {"Ag3": 0.31, "Ag2": 0.17, "Ag1": 0.47, "Cu3": 0.8, "Cu1": 0.83, "Cu2": -0.8, "F2": 0.17, "F1": 0.11, "F5": 0.07, "F4": 0.05}, "spin_polarisation_at_fermi_level_percent": -100, "whole_band_gap_of_the_insulating_spin_eV": 2.52, "list_of_orders": [{"order": "the ground state's order (spins opposed in none of the Ag3–Cu3 pairs at 3.50 Å, all of the Cu1–Cu2 pairs at 3.50 Å, none of the Ag3–Cu1 pairs at 3.68 Å, all of the Cu2–Cu3 pairs at 3.68 Å and none of the Cu1–Cu3 pairs at 3.68 Å)", "energy_meV_per_magnetic_atom": -7.2}, {"order": "spins opposed in none of the Ag3–Cu3 pairs at 3.50 Å, all of the Cu1–Cu2 pairs at 3.50 Å, all of the Ag3–Cu1 pairs at 3.68 Å, none of the Cu2–Cu3 pairs at 3.68 Å and all of the Cu1–Cu3 pairs at 3.68 Å", "energy_meV_per_magnetic_atom": -7.1}, {"order": "spins opposed in half of the Ag3–Cu3 pairs at 3.50 Å, all of the Cu1–Cu2 pairs at 3.50 Å, none of the Ag3–Cu1 pairs at 3.68 Å, half of the Cu2–Cu3 pairs at 3.68 Å and half of the Cu1–Cu3 pairs at 3.68 Å", "energy_meV_per_magnetic_atom": -5.5}, {"order": "spins opposed in all of the Ag3–Cu3 pairs at 3.50 Å, all of the Cu1–Cu2 pairs at 3.50 Å, all of the Ag3–Cu1 pairs at 3.68 Å, all of the Cu2–Cu3 pairs at 3.68 Å and none of the Cu1–Cu3 pairs at 3.68 Å", "energy_meV_per_magnetic_atom": -2.7}, {"order": "parallel spins", "energy_meV_per_magnetic_atom": 0}]}, "ground_state": {"method": "r²SCAN+U", "program": "dft", "energy_above_hull_meV_per_atom": 4}, "notes_on_the_results": {"notes": ["By their coarse meshes of k-points, the list's energies can be several meV off.", "The polarisation is averaged over about 0.1 eV, and is negative since it favours the minority spin.", "The crystal's relaxation moved far from the starting structure.", "The crystal's relaxation began in space group Fd-3m with 22 atoms in the primitive cell, and didn't keep that symmetry.", "The magnetic order is undecided, since the lowest states are too close to rank with confidence. One of them has a net moment of 1.0 μB per formula unit, and the values are for another. Spins are opposed in all of the Cu1–Cu2 pairs at 3.50 Å and in all of the Cu2–Cu3 pairs at 3.68 Å.", "This is the lowest state found from 56 collinear starts. The list's distances and energies, per magnetic atom, are from rougher runs with fewer k-points, on the structure relaxed from parallel spins. With the full k-points, and relaxed only where that promised a gain, this state lies 7.2 meV per magnetic atom below parallel spins. Relaxing this order promised next to no gain, so its structure is the one to which the parallel start relaxed. The list leaves out further states, from −5.4 up. The atoms that count as magnetic here are 1/4 of the Ag and all of the Cu.", "The electrons with a U may settle in several states, and this is the lowest that a search found in this cell. The orbitals with a U have less symmetry than the starting structure, and the atoms were free to follow. A run that starts from free atoms' orbitals, with high parallel spins, ends instead in another metallic state. That lies 27 meV per atom above the lowest state that a search of the orbitals finds, with both on a starting guess that a learned potential had relaxed and DFT hadn't.", "It is a half-metal, with its gap in the majority spin.", "The crystal comes out as a metal with its U, which suits insulators: a U favours moments, and an order of charges or orbitals that would open a gap can be missed."]}}